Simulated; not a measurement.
{"step": "CHNH2* → NH2* + CH*", "face": "ZrSi₂(021)", "about": "Part of a network of reactions for the thermal atomic layer deposition of ZrSi2 on itself. The slab was cut from the crystal at rev-vdW-DF2's lattice (a = 3.698, b = 14.789, c = 3.674 Å), and is 8.9 Å thick, with its lowest 56% of atoms held and Si outermost. In rev-vdW-DF2 it had the lowest surface energy, by only 2.8%, of 36 endings of 9 low-index faces that aren't polar, each in its smallest cell, at chemical potentials midway between those of the film's equilibria with its two neighbouring solids. In rev-vdW-DF2's tests of this slab with Cl, CO and an adatom, a finer k-mesh than the energies' moved an energy of adsorption by up to 0.02 eV (1.3%), a wider cell (where the site was the same) by 0.03 eV (2.3%), and more held layers by 0.10 eV (7.1%), where the percentages are of those energies' mean size. By rev-vdW-DF2's static energies this ending would take up more Si even at the film's Si-poor limit, so a lone fragment here binds to a face that would probably be partly covered.", "method": "Plane-wave PAW DFT in our DFT code. rev-vdW-DF2 made the structures and vibrations, from starts that learned potentials proposed, and r²SCAN+rVV10, optB88-vdW and RPBE are single points on those structures. optB88-vdW is close kin to rev-vdW-DF2, so their agreement shows little, and RPBE has no dispersion, so it binds large fragments too weakly. A star marks what is adsorbed. Each fragment is alone in its cell on a clean face, where a film that grows is crowded and rough. Energies are electronic, with no zero-point energy unless they say so. The slab is Zr18Si36, with its lowest 30 atoms held, in a cell of 0.92 nm² by 25 Å, with a dipole correction. Its k-mesh is 2×2 shifted for structures and 3×3 for energies, which are extrapolated from a Gaussian smearing of 0.2 eV. Each energy had a search for lower electronic states. rev-vdW-DF2's also tested for a magnet, and the other methods have spin only where it found one. Wavenumbers are with the slab held still, so by the reduced mass the stretch of a bond to one of its atoms is too low, by up to about half where that atom is much the lighter. Reactants and products are each at their lowest found, and apart, from runs that aren't among those timed here. Atoms count as bonded within 1.22 times the sum of their covalent radii plus 0.1 Å, and hollows of different stacking aren't told apart.", "search": "The learned potential PET-MAD began 18 scans and 40 guesses with the bonds half made, and refined the lowest, which it also tried at 24 other places. Another learned potential climbed from 32 copies of the lowest tops. DFT tried 4 of the lowest paths, and a lower one may exist. Moves between sites and conformers are taken to be faster than the step. One calculator jumped between all these structures, which is the likely cause of any warning on its trajectory's energy.", "known_errors": ["Against 15 barriers of small molecules on Ru, Rh, Ir and NiAl, derived from measurements (three are those of functionals that match molecular beams, one of them RPBE), the mean absolute error was 0.41 eV (46% of the mean size) in rev-vdW-DF2, 0.50 (55%) in r²SCAN+rVV10, 0.35 (39%) in optB88-vdW and 0.16 (18%) in RPBE. On average rev-vdW-DF2 put the 7 from the gas 0.56 eV (77%) too low, the 5 splittings on the surface 0.29 eV (31%) too low and the 3 recombinations 0.28 eV (22%) too high. In rev-vdW-DF2, 29 differences between them of over 0.2 eV (0.87 on average) were 58% off, and 86% had the right sign. So rev-vdW-DF2 missed our pass mark (0.2 eV and 25%, with differences under 50% off and 85% right in sign). RPBE met it. Trends between faces are barely tested. No measured case had a halogen, a precursor or a large ligand, or was on Mo or a silicide.", "A random 162 steps were searched again on PET-MAD alone, about three times as hard and from another seed. In rev-vdW-DF2 its top was over 0.1 eV lower (about 14% of a typical barrier) in 24, and that much higher in 11. Only 10 of the lower ones were converged saddles that lead to the products, and those were at most 0.5 eV lower.", "As a test of the program alone, VASP made r²SCAN+rVV10 single points on the same structures for 1099 steps of smaller fragments without spin. Its barriers differed from our DFT code's by a mean 0.004 eV (0.6% of their mean size), and by at most 0.03."], "outcome": "The top is a saddle that was converged on DFT's forces, with a negative curvature along its mode. DFT relaxations from its two sides gave the structures before and after it. Those could stop at 0.05 eV/Å, so either may be a shelf and no true minimum.", "top_above_the_reactants_eV": {"rev-vdW-DF2": 1.3, "r²SCAN+rVV10": 1.42, "optB88-vdW": 1.3, "RPBE": 1.4, "range": "0.12 eV, 9% of their mean size (0.12 eV without RPBE)"}, "reaction_energy_eV": {"rev-vdW-DF2": -1.45, "r²SCAN+rVV10": -1.65, "optB88-vdW": -1.47, "RPBE": -1.44, "range": "0.21 eV, 14% of their mean size (0.20 eV without RPBE)", "signs": "agree"}, "rates": {"about": "By transition-state theory, at kT/h over the highest in free energy of the top and the two sides, with no tunnelling, diffusion or count of equivalent paths. Where two fragments meet, a constant is per site, and is to be multiplied by both coverages. The adsorbate's atoms vibrate harmonically on a rigid slab, with imaginary modes and those under 50 cm⁻¹ raised to that, which understates the entropy of what is loosely bound.", "°C": [200, 300, 400], "forward": {"rev-vdW-DF2_zero_point_change_to_the_top_eV": -0.1, "rev-vdW-DF2_prefactor_over_the_top_at_300_°C_per_s": "7.1e+12", "log10_rate_constant_per_s": {"rev-vdW-DF2": [-0.1, 2.2, 3.9], "r²SCAN+rVV10": [-1.3, 1.2, 3.0], "optB88-vdW": [0.0, 2.3, 3.9], "RPBE": [-1.1, 1.4, 3.2], "range": [1.3, 1.1, 0.9], "range_without_RPBE": [1.3, 1.1, 0.9]}}, "backward": {"rev-vdW-DF2_zero_point_change_to_the_top_eV": -0.02, "rev-vdW-DF2_prefactor_over_the_top_at_300_°C_per_s": "7.6e+12", "log10_rate_constant_per_s": {"rev-vdW-DF2": [-16.3, -11.2, -7.6], "r²SCAN+rVV10": [-19.7, -14.0, -9.9], "optB88-vdW": [-16.4, -11.3, -7.7], "RPBE": [-17.2, -11.9, -8.2], "range": [3.4, 2.8, 2.3], "range_without_RPBE": [3.4, 2.8, 2.3]}}}, "in_rev-vdW-DF2": {"apart": {"CHNH2*": "C to 1 Si and 1 Zr; N to 1 Zr", "CH*": "C to 2 Si and 2 Zr", "NH2*": "N to 1 Si and 1 Zr"}, "along_the_path": {"before": {"eV_against_the_top_on_the_structures_mesh": -1.12, "parting_C1–N3_Å": 1.46, "bonded": "C to 1 Si and 2 Zr; N to 1 Zr"}, "top": {"eV_against_the_top_on_the_structures_mesh": 0.0, "parting_C1–N3_Å": 1.83, "bonded": "C to 1 Si and 2 Zr; N to 1 Si and 1 Zr"}, "after": {"eV_against_the_top_on_the_structures_mesh": -2.01, "parting_C1–N3_Å": 2.87, "bonded": "C to 1 Si and 2 Zr; N to 1 Si and 1 Zr"}}, "at_the_top": {"bonds_to_the_slab_Å": {"C1–Si(s)": [1.88], "C1–Zr(s)": [2.38, 2.53], "N3–Si(s)": [2.28], "N3–Zr(s)": [2.33]}, "own_bonds_Å": {"C1–H2": 1.1, "C1–N3": 1.83, "N3–H4": 1.03, "N3–H5": 1.03}, "bader_charge_e": -1.33, "bader_charges_e": {"C1": -1.08, "H2": 0.06, "N3": -1.09, "H4": 0.4, "H5": 0.38}, "work_function_eV": {"clean": 4.95, "with_it": 4.19}, "d_band_centre_of_the_bonded_atoms_when_clean_eV": 1.3, "largest_move_of_a_slab_atom_Å": 0.26, "wavenumbers_cm-1": "565i 177 252 353 387 458 567 592 880 977 1059 1472 3002 3265 3370", "structure_Å": "C1 0.00 0.00 0.59; H2 0.34 0.30 1.60; N3 0.40 -1.77 0.82; H4 1.37 -1.56 1.10; H5 -0.09 -2.17 1.62; Zr(s) -0.87 -1.64 -1.13; Zr(s) 1.12 1.31 -1.04; Si(s) -1.60 0.84 0.11; Si(s) 1.40 -3.22 -0.63"}}, "run_times": ["a search for a fragment's poses with the learned potential PET-MAD (59 atoms): 106 s on 16 vCPUs (AMD EPYC).", "a search for a step's saddles with the learned potential PET-MAD (59 atoms): 505 s on 16 vCPUs (Intel Xeon).", "rev-vdW-DF2 search for a saddle and its ends in our DFT code, with the learned potential PET-MAD choosing the steps, 2 runs (59 atoms): 204 to 574 s each on 16 vCPUs (AMD EPYC, Intel Xeon).", "rev-vdW-DF2 relaxation of a slab in our DFT code (54 atoms): 18 s on 16 vCPUs (AMD EPYC).", "rev-vdW-DF2 single point on a slab in our DFT code, with a search for lower electronic states, 3 runs (54 to 59 atoms): 11 to 101 s each on 16 vCPUs (AMD EPYC).", "r²SCAN+rVV10 single point on a slab in our DFT code, with a search for lower electronic states, 2 runs (54 to 59 atoms): 85 to 105 s each on 16 vCPUs (Intel Xeon).", "optB88-vdW single point on a slab in our DFT code, with a search for lower electronic states, 2 runs (54 to 59 atoms): 46 to 50 s each on 16 vCPUs (Intel Xeon).", "RPBE single point on a slab in our DFT code, with a search for lower electronic states, 2 runs (54 to 59 atoms): 16 to 32 s each on 16 vCPUs (AMD EPYC, Intel Xeon).", "searches for saddles and their ends with a learned potential, and not DFT (59 atoms): 13 s on one shared H100.", "rev-vdW-DF2 force constants of an adsorbate by finite differences in our DFT code (59 atoms): 337 s on 16 vCPUs (Intel Xeon)."]}